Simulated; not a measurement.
{"material": "amorphous SiO₂/largely crystalline HfO₂ with an oxide layer of 50% Dy and 50% Ta", "family": "dipole layers between amorphous silica and largely crystalline hafnia", "design": {"dopant": "Ta", "codopant": "Dy", "share": 50}, "added_cations_1e14_per_cm2": {"Dy": 3.63, "Ta": 3.63}, "method": "Learned potentials made this structure. NEP89 quenched the two films, and PET-MAD relaxed them, and then, with every mass set to 25 u, melted the middle of the stack at 5000 K, held it at 3200 K for 4.5 ps, cooled it to 1400 K in 9 ps and then to 100 K, and relaxed it. r²SCAN in our DFT code at 500 eV (PAW, Γ point, dipole correction) then relaxed it for up to 12 steps, towards 0.12 eV/Å. Atoms tagged 0 stayed where the potentials put them, and those tagged 2 moved as one body. The undoped stacks' and crystalline oxides' values were calculated beforehand in our DFT code, with the same PAW files. A threshold shift is the vacuum step of a blank, which is the same stack with a layer of HfO₂, less this stack's. The learned potential is poor for open 4f shells, so it melted Y in place of Dy, and only the DFT relaxation tells the two apart. There Dy is trivalent, with its 4f electrons held in the core, so their levels are left out of the gap.", "check_against_measurements": "This method missed its check: for six elements, differences between mean shifts were 0.32 V off, where 0.25 was allowed and predicting no change gives 0.44. That supports a large change's direction, and not its size. The other quantities are unchecked. Measured with Dy alone, in other stacks: about −0.25 V from a 1 nm cap, of which an unknown share reached the interface (Van Elshocht et al., Journal of Vacuum Science and Technology B 27, 209, 2009).", "limits": "There is no silicon channel, gate metal or fixed charge, and the layer was put at the interface by hand. The potentials have no explicit long-range electrostatics. PET-MAD's energies favour large dipoles more than r²SCAN's do, so it probably exaggerates differences between layers. The slab's free faces can set its gap. The melt's height is fixed by an assumed volume for each oxide, which the added thickness mostly repeats.", "note": "This is one small glass. Its step scatters from glass to glass by 0.6 to 1.2 V, depending on the layer, so only the mean of many is a prediction. A state's shares are as our DFT code divides it among the atoms, and another division would give other shares.", "caution": "Some of these results are doubtful; see the notes after them.", "zero_of_the_shifts": "The blank only adds HfO₂ to HfO₂, which should shift nothing, yet its vacuum step lies 0.26 ± 0.05 V from that of the stack with no layer, for an unknown cause. So the zero of these shifts is unsure by about that much, and those from the blank were mostly more negative than the measured ones. This layer's mean shift is negative from the blank and positive from the stack with no layer, so the calculation doesn't show which way it moves a threshold.", "threshold_shift_of_all_cells_V": {"mean": -0.116, "standard_error": 0.074, "cells": 128, "mean_from_the_stack_with_no_layer": 0.149}, "r2SCAN": {"vacuum_step_hafnia_less_silica_eV": -1.249, "slab_gap_eV": 3.801, "highest_filled_state_shares": {"Si": 0.0, "O": 0.94, "Hf": 0.05, "Dy": 0.01, "Ta": 0.0}, "lowest_empty_state_shares": {"Si": 0.01, "O": 0.33, "Hf": 0.05, "Dy": 0.02, "Ta": 0.59}, "threshold_shift_V": -0.377, "largest_force_left_eV_per_angstrom": 0.099, "dopants": {"Dy": {"effective_coordination_number": 6.0, "oxygen_bond_angstrom": 2.292, "share_of_its_oxygens_on_Si": 0.29, "share_of_its_oxygens_on_Hf": 0.71}, "Ta": {"effective_coordination_number": 5.11, "oxygen_bond_angstrom": 1.956, "share_of_its_oxygens_on_Si": 0.45, "share_of_its_oxygens_on_Hf": 0.5}}, "Si_O_Si_bridges": 40, "oxygens_on_one_Si": 16, "O_O_bonds": 0}, "structure_from_the_learned_potentials": {"cell_angstrom": [10.5, 10.5, 29.0], "elements": "Si Si O O Si O O Si O Si Si Si O O O O Si Si O O O O Si O O O O O Si O Si O O O O O Si O Si O Si O O O O O O O O O Si O Si Si Si Si O Si O O O O O Si Si O O O O O O Si O O O O O O Hf O O O O O Hf O O Hf O Hf O O Hf O O O Hf Hf O Hf Hf O O Hf O O O O Hf Hf O Hf Hf Hf O O O O Hf O O O O O O O Hf O Hf Hf O O Hf O O O O Hf Hf Hf O Hf O O O Dy O O Ta Dy O O O O O Ta Dy O O Ta O O O O O O Dy Ta", "tags": "100111101110010111010010101001011010100111000111111010001110000100111010112212212112222221111121121222211212222121211112221111112122212121211122111111111111111111111111", "positions_angstrom": [[7.822, 6.823, 14.093], [10.06, 7.42, 6.108], [2.42, 7.739, 7.247], [3.902, 7.804, 9.458], [1.684, 0.775, 14.568], [0.47, 3.039, 9.467], [6.004, 5.838, 9.502], [6.4, 3.985, 6.655], [6.808, 0.361, 10.724], [3.114, 1.869, 11.903], [8.64, 1.878, 13.093], [7.18, 6.887, 5.802], [9.618, 8.591, 7.16], [4.552, 1.386, 12.405], [2.889, 2.609, 8.171], [9.098, 9.667, 11.88], [10.042, 1.796, 10.177], [6.99, 4.506, 9.43], [6.654, 5.325, 5.712], [8.242, 4.746, 10.43], [2.307, 5.9, 5.451], [6.117, 7.909, 5.072], [3.283, 4.929, 11.19], [0.992, 3.598, 6.645], [3.886, 4.262, 9.846], [8.722, 7.001, 5.242], [10.107, 5.357, 12.199], [6.251, 1.048, 8.219], [8.091, 9.01, 7.525], [2.894, 4.183, 15.76], [3.432, 8.661, 8.097], [2.824, 1.177, 10.431], [0.178, 4.553, 15.809], [0.709, 1.144, 8.092], [6.41, 3.03, 9.896], [4.889, 4.062, 7.224], [8.645, 5.826, 11.559], [2.571, 5.163, 7.925], [4.986, 8.916, 5.696], [0.496, 0.41, 10.287], [1.8, 0.506, 9.245], [0.614, 7.834, 12.508], [0.806, 8.001, 5.204], [0.138, 6.085, 6.869], [6.625, 2.439, 6.074], [7.053, 2.123, 12.896], [8.634, 1.678, 9.381], [7.586, 5.842, 12.826], [9.622, 2.11, 11.766], [8.592, 7.294, 10.923], [5.082, 6.972, 10.316], [2.778, 10.134, 8.09], [0.968, 6.303, 12.489], [1.266, 2.675, 7.98], [3.678, 4.028, 8.291], [6.469, 0.862, 6.594], [4.397, 6.068, 11.514], [5.678, 1.563, 13.594], [8.83, 0.485, 13.94], [7.447, 4.266, 7.854], [7.717, 10.283, 6.538], [4.834, 8.659, 7.303], [3.55, 8.438, 5.01], [7.006, 1.516, 9.601], [1.484, 5.181, 6.7], [7.299, 7.582, 7.288], [2.972, 3.535, 12.042], [8.074, 9.342, 9.076], [1.052, 9.874, 14.242], [5.354, 0.035, 5.669], [6.007, 8.104, 10.988], [2.321, 7.546, 5.632], [2.534, 0.921, 20.326], [10.276, 4.411, 19.659], [3.68, 4.392, 23.939], [6.125, 7.887, 23.987], [7.818, 0.748, 20.349], [6.445, 6.135, 22.175], [7.562, 0.887, 22.454], [2.556, 5.88, 18.07], [3.724, 6.132, 21.978], [9.459, 6.754, 14.483], [2.936, 7.893, 20.179], [8.979, 9.634, 21.978], [7.562, 4.386, 22.461], [8.933, 7.887, 23.935], [3.679, 0.888, 23.93], [2.313, 7.884, 22.456], [6.12, 0.882, 23.98], [1.219, 0.956, 18.677], [10.364, 1.002, 20.203], [10.24, 2.202, 17.963], [9.276, 9.687, 19.872], [8.345, 6.365, 18.055], [8.926, 0.889, 23.931], [7.599, 2.541, 18.582], [3.891, 9.864, 19.906], [10.227, 6.134, 23.564], [7.744, 7.86, 20.245], [2.314, 4.386, 22.461], [4.978, 9.632, 23.558], [6.444, 2.637, 22.172], [1.199, 9.635, 22.176], [9.326, 2.444, 16.208], [4.928, 3.332, 17.873], [6.124, 4.382, 23.99], [7.593, 8.39, 13.724], [8.972, 2.64, 21.978], [4.976, 6.133, 23.566], [2.31, 0.887, 22.459], [3.723, 2.643, 21.98], [9.297, 6.058, 19.956], [7.565, 7.884, 22.46], [3.858, 2.795, 19.728], [1.194, 6.134, 22.169], [10.372, 7.777, 19.94], [2.879, 7.469, 16.021], [7.955, 9.697, 18.335], [9.183, 2.712, 19.841], [8.931, 4.392, 23.936], [3.726, 9.632, 21.974], [1.193, 2.635, 22.169], [2.673, 2.246, 18.064], [6.393, 8.781, 16.39], [2.572, 4.34, 20.343], [5.103, 2.569, 14.708], [3.988, 2.455, 16.382], [5.435, 6.52, 18.632], [10.226, 9.634, 23.565], [3.774, 5.911, 19.808], [0.875, 7.882, 23.986], [0.869, 0.887, 23.988], [4.975, 2.635, 23.565], [5.16, 0.823, 17.051], [0.874, 4.383, 23.986], [7.842, 4.504, 20.331], [3.682, 7.886, 23.929], [6.633, 0.792, 18.499], [10.224, 2.635, 23.563], [6.85, 7.928, 18.372], [5.078, 1.106, 19.844], [9.896, 8.991, 13.618], [6.449, 9.633, 22.167], [8.972, 6.137, 21.978], [9.179, 9.111, 15.607], [4.205, 9.48, 16.41], [7.858, 1.046, 16.379], [5.997, 0.108, 14.282], [2.032, 5.807, 16.214], [1.418, 8.019, 18.402], [5.078, 4.39, 20.106], [2.774, 9.83, 18.186], [1.989, 1.579, 13.11], [1.599, 5.725, 13.889], [7.355, 6.261, 15.537], [7.685, 9.063, 10.87], [6.61, 4.535, 18.45], [5.394, 9.254, 18.789], [8.358, 4.141, 16.677], [9.216, 5.823, 16.258], [0.309, 6.738, 16.938], [9.205, 3.022, 14.123], [1.903, 5.756, 11.254], [3.035, 0.669, 15.455], [0.712, 1.854, 15.314], [0.166, 9.792, 18.321], [0.848, 3.651, 13.837], [7.545, 9.923, 15.355]]}, "structure_after_r2SCAN": {"cell_angstrom": [10.5, 10.5, 29.0], "elements": "Si Si O O Si O O Si O Si Si Si O O O O Si Si O O O O Si O O O O O Si O Si O O O O O Si O Si O Si O O O O O O O O O Si O Si Si Si Si O Si O O O O O Si Si O O O O O O Si O O O O O O Hf O O O O O Hf O O Hf O Hf O O Hf O O O Hf Hf O Hf Hf O O Hf O O O O Hf Hf O Hf Hf Hf O O O O Hf O O O O O O O Hf O Hf Hf O O Hf O O O O Hf Hf Hf O Hf O O O Dy O O Ta Dy O O O O O Ta Dy O O Ta O O O O O O Dy Ta", "tags": "100111101110010111010010101001011010100111000111111010001110000100111010112212212112222221111121121222211212222121211112221111112122212121211122111111111111111111111111", "positions_angstrom": [[7.814, 7.093, 13.703], [10.06, 7.42, 6.108], [2.42, 7.739, 7.247], [3.906, 7.798, 9.44], [1.646, 1.018, 14.371], [0.48, 3.083, 9.415], [6.023, 5.847, 9.493], [6.4, 3.985, 6.655], [6.799, 0.415, 10.732], [3.071, 2.021, 11.738], [8.662, 2.101, 12.897], [7.18, 6.887, 5.802], [9.618, 8.591, 7.16], [4.549, 1.637, 12.177], [2.889, 2.609, 8.171], [9.238, 9.822, 11.619], [10.076, 1.826, 10.104], [7.004, 4.521, 9.411], [6.654, 5.325, 5.712], [8.324, 4.783, 10.304], [2.307, 5.9, 5.451], [6.117, 7.909, 5.072], [3.278, 5.036, 11.082], [0.992, 3.598, 6.645], [3.95, 4.273, 9.828], [8.722, 7.001, 5.242], [10.197, 5.511, 11.998], [6.251, 1.048, 8.219], [8.091, 9.01, 7.525], [2.943, 4.46, 15.413], [3.432, 8.661, 8.097], [2.846, 1.251, 10.316], [0.182, 4.883, 15.465], [0.709, 1.144, 8.092], [6.436, 3.051, 9.883], [4.889, 4.062, 7.224], [8.713, 5.924, 11.366], [2.571, 5.163, 7.925], [4.986, 8.916, 5.696], [0.542, 0.461, 10.282], [1.816, 0.51, 9.216], [0.762, 8.061, 12.198], [0.806, 8.001, 5.204], [0.138, 6.085, 6.869], [6.625, 2.439, 6.074], [7.099, 2.352, 12.605], [8.65, 1.674, 9.347], [7.61, 5.937, 12.593], [9.717, 2.3, 11.652], [8.691, 7.395, 10.767], [5.107, 6.998, 10.285], [2.778, 10.134, 8.09], [1.042, 6.512, 12.194], [1.266, 2.675, 7.98], [3.678, 4.028, 8.291], [6.469, 0.862, 6.594], [4.41, 6.112, 11.495], [5.718, 1.822, 13.301], [8.821, 0.65, 13.628], [7.447, 4.266, 7.854], [7.717, 10.283, 6.538], [4.834, 8.659, 7.303], [3.55, 8.438, 5.01], [7.021, 1.536, 9.581], [1.484, 5.181, 6.7], [7.299, 7.582, 7.288], [2.831, 3.684, 11.93], [7.986, 9.374, 9.056], [1.057, 10.066, 14.164], [5.354, 0.035, 5.669], [6.024, 8.121, 10.939], [2.321, 7.546, 5.632], [2.633, 1.299, 19.89], [10.401, 4.843, 19.252], [3.798, 4.792, 23.492], [6.243, 8.286, 23.54], [7.924, 1.177, 19.895], [6.563, 6.534, 21.728], [7.68, 1.286, 22.008], [2.662, 6.271, 17.645], [3.842, 6.531, 21.532], [9.483, 7.065, 14.016], [3.031, 8.288, 19.734], [9.096, 10.034, 21.531], [7.68, 4.785, 22.014], [9.05, 8.286, 23.488], [3.796, 1.287, 23.483], [2.431, 8.283, 22.009], [6.238, 1.282, 23.533], [1.336, 1.33, 18.25], [10.477, 1.368, 19.778], [10.436, 2.679, 17.631], [9.383, 10.077, 19.416], [8.482, 6.803, 17.641], [9.044, 1.288, 23.484], [7.869, 2.901, 18.005], [3.99, 10.251, 19.468], [10.344, 6.534, 23.117], [7.878, 8.258, 19.814], [2.431, 4.785, 22.014], [5.096, 10.032, 23.111], [6.562, 3.036, 21.725], [1.316, 10.035, 21.73], [9.29, 2.892, 16.032], [5.131, 3.599, 17.478], [6.242, 4.781, 23.543], [7.583, 8.622, 13.19], [9.09, 3.039, 21.531], [5.093, 6.533, 23.119], [2.428, 1.286, 22.012], [3.841, 3.042, 21.533], [9.41, 6.479, 19.528], [7.683, 8.284, 22.013], [3.978, 3.184, 19.321], [1.312, 6.534, 21.722], [10.502, 8.176, 19.474], [3.033, 7.768, 15.55], [8.052, 10.094, 17.885], [9.336, 3.122, 19.422], [9.048, 4.792, 23.489], [3.844, 10.032, 21.527], [1.311, 3.035, 21.722], [2.8, 2.625, 17.68], [6.399, 9.086, 16.015], [2.685, 4.739, 19.902], [5.209, 2.895, 14.373], [4.086, 2.777, 16.023], [5.542, 6.902, 18.194], [10.343, 10.034, 23.118], [3.873, 6.309, 19.369], [0.993, 8.282, 23.539], [0.987, 1.286, 23.541], [5.093, 3.035, 23.118], [5.235, 1.114, 16.666], [0.991, 4.782, 23.54], [7.955, 4.868, 19.867], [3.8, 8.285, 23.482], [6.72, 1.189, 18.095], [10.342, 3.035, 23.116], [6.939, 8.312, 17.944], [5.179, 1.502, 19.438], [10.004, 9.162, 13.331], [6.567, 10.033, 21.72], [9.09, 6.536, 21.531], [9.109, 9.223, 15.271], [4.276, 9.802, 15.915], [7.919, 1.37, 15.989], [5.988, 0.355, 13.985], [2.137, 6.146, 15.774], [1.534, 8.397, 17.936], [5.185, 4.791, 19.653], [2.899, 10.179, 17.735], [1.912, 1.704, 12.873], [1.685, 5.964, 13.597], [7.396, 6.687, 15.195], [7.685, 9.141, 10.894], [6.717, 4.927, 18.019], [5.571, 9.647, 18.496], [8.347, 4.625, 16.287], [9.288, 6.248, 15.86], [0.448, 7.135, 16.428], [9.182, 3.242, 13.934], [1.942, 5.921, 10.96], [3.069, 1.017, 15.139], [0.68, 2.109, 15.081], [0.267, 10.186, 17.863], [0.836, 3.86, 13.556], [7.601, 10.253, 15.04]]}, "notes_on_the_results": {"known_limit": "Where our DFT code holds a lanthanide's 4f shell in the core, it uses pslibrary's PAW files with an added f projector. That projector was set by agreement with VASP, so a repeat in VASP isn't wholly independent. "}, "run_times": ["melt and quench of 2 cells with the learned potential PET-MAD, 64 runs (168 atoms): 2,017 to 6,355 s each on 4 vCPUs (AMD EPYC, Intel Xeon).", "r²SCAN relaxation in our DFT code, 128 runs (168 atoms): 111 to 1,017 s each on 16 vCPUs (AMD EPYC, Intel Xeon).", "HSE06 single point in our DFT code, 4 runs (168 atoms): 610 to 1,222 s each on 16 vCPUs (AMD EPYC, Intel Xeon)."]}